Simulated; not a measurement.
{"formula": "Sc3AsS2", "space_group": "Immm", "property": "phonon-limited electrical resistivity", "method": {"name": "Harmonic phonons and their coupling to the electrons by linear response in r²SCAN, without spin–orbit coupling, and then the Boltzmann equation, whose result our own script scales to the converged plasma energy", "program": "dft", "known_error": "In our tests it gave 0.35 to 1.6 times the measured resistivities of 37 compounds, and typically 0.85 times."}, "notes": ["The mesh of phonons stands for a supercell 11 Å wide. The electrons' smearing of 0.4 eV, with which the phonons were calculated, can hide a weak charge-density wave. For the sums over the Fermi surface, the phonons and their coupling were interpolated onto a much denser mesh.", "The resistivity that is given without an axis is the inverse of the conductivity's mean over directions, the mean free path is a mean too, and the plasma energy a root mean square.", "In our tests on 20 superconductors, λ in r²SCAN was typically 1.5 times the value inferred from experiment."], "caution": "Some of these results are doubtful; see the notes after them.", "values": {"resistivity_300K_microohm_cm": 22, "resistivity_by_axis_300K_microohm_cm": {"a": 22, "b": 22, "c": 23}, "resistivity_rise_300K_percent_per_K": 0.38, "resistivity_77K_microohm_cm": 2.7, "resistivity_of_8nm_wire_along_best_of_three_axes_300K_microohm_cm": 31, "current_weighted_mean_free_path_300K_nm": 5.5, "drude_lifetime_300K_fs": 7.8, "electronic_thermal_conductivity_by_wiedemann_franz_300K_W_per_m_K": 33, "plasma_energy_eV": 5.3, "plasma_energy_by_axis_eV": {"a": 5.3, "b": 5.5, "c": 5.1}, "root_mean_square_fermi_speed_1e6_m_per_s": 0.67, "states_of_both_spins_at_fermi_level_per_eV_per_atom": 0.45, "electron_phonon_coupling_lambda": 0.42, "transport_electron_phonon_coupling": 0.57, "phonon_energy_below_which_half_of_the_transport_coupling_lies_meV": 20, "phonon_energy_below_which_half_of_the_resistivity_at_77K_lies_meV": 19}, "structure": {"cell": {"a": 3.755, "b": 5.303, "c": 11.234}, "sites": [["Sc", "2a", 0, 0, 0], ["Sc", "4i", 0, 0, 0.3314], ["As", "2d", 0.5, 0, 0.5], ["S", "4j", 0.5, 0, 0.1665]], "relaxed_in": "r²SCAN", "starting_structure": "a calculated one from the Alexandria database"}, "ground_state": {"method": "r²SCAN", "program": "dft", "energy_above_hull_meV_per_atom": 7, "magnetic_order": "none"}, "notes_on_the_results": {"notes": ["In μΩ cm, the resistivity is 1207 times the transport coupling, λ_tr, over the square of the plasma energy in eV, times 0.94 for how fully 300 K excites the phonons, and times 0.98 for the rest: the current favours the states that scatter least, and the bands change within kT of the Fermi level. The rise with temperature and the value at 77 K are by Ziman's formula, which at 77 K lay 10 to 80% above the full Boltzmann equation in our tests.", "The wire is a square one along b, the best of three directions at right angles, whose walls scatter every electron diffusely. Wires in other directions may differ: in our two tests on cubic metals, they gave up to 7% more in NiAl, and about twice as much in ReO₃.", "The mean free path isn't scaled to the converged plasma energy, and its convergence with the mesh for the Fermi surface wasn't checked. With an eighth of the points on the mesh for the Fermi surface, the resistivity comes out 3% lower, and changes by up to 3% along single directions, and the wire's differs by 2%. The full mesh's density of states is within 3% of the converged one. The phonons' own mesh wasn't refined. The phonons were calculated directly at none of the wavevectors that would double the primitive cell, so an instability there could be missed."]}, "run_times": {"this_property": ["r²SCAN single point, 2 runs (6 atoms): 3 s (72 k-points) and 24 s (960 k-points) on 4 vCPUs (Intel Xeon).", "r²SCAN relaxation (6 atoms, 320 k-points, 2 steps): 15 s on 4 vCPUs (Intel Xeon Platinum 8259CL).", "r²SCAN DFPT electron–phonon coupling with its ground state, Boltzmann resistivity and Eliashberg equations (6 atoms, 243 k-points, 9-point q-mesh, 4,608-point fine k- and q-mesh): 81 min on 16 vCPUs (Intel Xeon).", "Together these used 22 vCPU-hours."]}}